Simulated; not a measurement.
{"formula": "Sc2Si2O7", "space_group": "Fd-3m", "property": "point defect", "of": {"defect": "Si on Sc's site"}, "method": {"name": "r²SCAN supercell at one k-point, searched from several starting structures in PBEsol, corrected for its size, and set against HSE06's band edges", "program": "VASP 6.6.1, with our DFT code for the band edges and the permittivity, and pydefect 0.10.1 for the correction", "known_error": "This sort of defect wasn't checked systematically, but donors' levels deeper than 0.1 eV were 0.4 eV from measured ones on average, and anion vacancies' 0.6 eV; formation energies were 0.5 eV off for Schottky and Frenkel pairs, nearly all in halides, and a like calculation of neutral oxygen vacancies was 0.8 eV off."}, "notes": ["Charges from +1 to −1 were calculated, in a supercell of 88 atoms whose images lie 9.3 Å apart. There, at one mean-value k-point, away from Γ, VASP relaxed twelve defect structures with PBEsol, and then, with r²SCAN, the best at each charge that the defect held. A relaxation stops, often at its first step in the second functional, once it is predicted to gain under 4 meV more in the first or 8 meV in the second, and that gain is counted. One that runs out of steps may have up to 50 meV left. The size correction (after Kumagai and Oba) uses a static permittivity of 23.", "The remaining notes are on the crystal's structure and ground state.", "The measured crystal that matches it was made under high pressure, and may be only metastable at normal pressure.", "A real form can lie above another if it is made at high pressure or temperature. DFT can also misrank two forms, as r²SCAN puts rutile above anatase, and hcp Co above bcc.", "The gap in r²SCAN is typically 20 to 30% too narrow, by our tests."], "caution": "Some of these results are doubtful; see the notes after them.", "structure": {"origin_choice": 2, "cell": {"a": 9.286}, "sites": [["Sc", "16c", 0, 0, 0], ["Si", "16d", 0.5, 0.5, 0.5], ["O", "8a", 0.125, 0.125, 0.125], ["O", "48f", 0.4261, 0.125, 0.125]], "relaxed_in": "r²SCAN", "starting_structure": "a measured one from the Crystallography Open Database"}, "values": {"host_band_gap_eV": 5.67, "stable_charges": [1, 0, -1], "transition_levels": [{"charges": "+1/0", "above_valence_band_eV": 4.3, "below_conduction_band_eV": 1.37}, {"charges": "0/-1", "above_valence_band_eV": 5.4, "below_conduction_band_eV": 0.28}], "formation_energy_with_fermi_level_at_valence_band_top_eV": {"+1": -1.52, "0": 2.78, "-1": 8.18}, "formation_energy_with_fermi_level_in_mid_gap_eV": 1.32, "growth_for_these_energies": {"favours_the_defect": "most", "chemical_potentials_from_elements_at_0_K_eV": {"Si": 0.0, "Sc": -2.89}, "in_equilibrium_with": ["the phases into which the crystal would decompose, in its place", "elemental Si", "solid SiO₂ from the Materials Project", "solid Sc₂SiO₅ from the Materials Project"]}, "opposite_growth": {"chemical_potentials_from_elements_at_0_K_eV": {"Si": -6.86, "Sc": -8.04}, "in_equilibrium_with": ["the phases into which the crystal would decompose, in its place", "O₂ gas at 1000 K and 1 bar", "solid SiO₂ from the Materials Project", "solid Sc₂SiO₅ from the Materials Project"], "adds_to_formation_energy_eV": 1.72}, "unpaired_electrons": {"+1": 0, "0": 1, "-1": 0}, "capture_of_a_carrier": {"charge_before": 0, "captures": "hole", "zero_phonon_line_eV": 4.3, "relaxation_energy_eV": 0.87, "mean_phonon_energy_meV": 69, "huang_rhys_factor": null, "classical_barrier_to_nonradiative_capture_eV": 3.4, "emission_peak_if_radiative_eV": 3.43, "emission_width_at_300_K_eV": 0.62}}, "ground_state": {"method": "r²SCAN", "program": "our DFT code", "energy_above_hull_meV_per_atom": 68, "magnetic_order": "none"}, "notes_on_the_results": {"notes": ["Aligned by the mean electrostatic potential, HSE06's valence-band top lies 0.78 eV below r²SCAN's, and its conduction-band bottom 0.55 eV above r²SCAN's, whose gap is 4.35 eV with the supercell's settings. Unless it is said below, a deep level stays put while those edges move, so its depth changes by that edge's shift.", "At a charge of +1, it has 5 O at 1.69 to 1.86 Å, where Sc had 8 O at 2.01 to 2.32 Å (of which 3 O are now 2.91 to 3.20 Å away), and lies 0.7 Å off the site. At a charge of 0, with one unpaired electron and 85% of the atoms' spin on three Sc, it has 5 O at 1.66 to 1.88 Å, where Sc had 8 O at 2.01 to 2.32 Å (of which 3 O are now 2.89 to 3.18 Å away), and lies 0.7 Å off the site. At a charge of −1, it has 5 O at 1.83 to 2.45 Å, where Sc had 8 O at 2.01 to 2.32 Å (of which 3 O are now 2.53 to 2.90 Å away), and lies 0.5 Å off the site.", "These energies put the crystal 37 meV per atom above its competing phases of other formulas, so it is taken as level with them, which narrows the chemical potentials' range or fixes them.", "At a charge of 0 the defect can capture a hole from the valence-band top, which frees 4.30 eV. The atoms then move, by 9.4 amu^½ Å in mass-weighted distance, and give 0.87 eV to phonons, so the emission peaks at 3.43 eV. Of that relaxation, 0.33 eV is the correction for the cell's size, mostly for the ions' polarisation beyond it. The motion and its forces are only those within the cell. By the forces that set off that motion, the phonons' mean energy is 69 meV, and so the Huang–Rhys factor is 13. That makes the band 0.58 eV wide at half its height in the cold, and 0.62 eV at 300 K. The two states' parabolas cross 3.4 eV up, which is the classical barrier to capture without light. Any error in HSE06's gap passes into these energies. Stiff modes rule the phonons' mean energy, and far softer ones the atoms' motion, so that Huang–Rhys factor can't be trusted. The hole is taken from its band's edge, though by this method it first traps itself in this crystal, by 0.56 eV, which would lower the zero-phonon line by as much. In our tests in GaN, this method's emission peaks were 0.15 to 0.9 eV too low.", "O₂ is taken as no richer than at 1000 K and 1 bar, and all else is at 0 K. With the Fermi level less than 1.52 eV above the valence-band top its energy is below zero, so it would form until it had pushed the Fermi level back.", "The level (0/−1) lies inside r²SCAN's own conduction band, and would leave the gap if it moved with that edge to HSE06's. By this method, the last electron at a charge of −1 is bound hardly more deeply, if at all, than one that traps itself in the perfect crystal, which gains 0.60 eV with its self-interaction avoided. So it may belong or pass to the host, and that charge may not be stable. Only the nearest neighbours are listed, so longer bonds may be left out. HSE06 often makes so wide a gap too narrow, by a few tenths of an eV or, in the widest, by over 2 eV, so levels may lie further from one edge or both than is given, and one just inside the true gap may be missed. The edges' error also passes into the formation energies of charged states, and of those with a shallow or localised carrier.", "The remaining notes are on the crystal's structure and ground state.", "The crystal lies 68 meV per atom above another structure of this formula, a measured one (COD 1528085) in space group C2/m."]}, "run_times": {"this_property": ["Our DFT code, r²SCAN single point (22 atoms, 4×4×4 k-mesh): 7 s on 4 vCPUs (AMD EPYC).", "Our DFT code, HSE06 single point with band energies (22 atoms, 3×3×3 k-mesh, bands at 3 k-points): 28 s on 16 vCPUs (AMD EPYC).", "Our DFT code, r²SCAN single point with band energies (22 atoms, 5×5×5 k-mesh, bands at 4 k-points): 4 s on 4 vCPUs (Intel Xeon 6975P-C).", "Our DFT code, r²SCAN DFPT Γ-point phonons, permittivity and Born charges with their ground state (22 atoms, 4×4×4 k-mesh, further k-points of its own for the field's response): 33 s on 16 vCPUs (AMD EPYC).", "pydefect, finite-size charge corrections, 12 runs: 2 to 3 s each on 4 vCPUs (AMD EPYC), summing to 27 s.", "Its runs, timed or not, include those on the perfect crystal, and any on an element, but not those behind its hull of competing phases."]}}